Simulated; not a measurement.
{"film": "amorphous In–Zn oxide (In:Zn = 1:1)", "defect": "one added F", "series": "Added F atoms in amorphous In–Zn oxide (In:Zn = 1:1), from site to site", "method": "Plane-wave PAW DFT in our DFT code, at the one k-point (¼, ¼, ¼) and at the film's own fixed lattice. r²SCAN found the structures, with the middle of a smooth cutoff at 330 eV in the searches and then at 540 eV. HSE06, DD-PBE0 and HISS are single points at those structures, at 510 eV. DD-PBE0 has 1/ε∞ = 0.248 of exact exchange, by the film's calculated ε∞, and HISS is a double range-separated hybrid. An even number of electrons was relaxed without spin, and then tested for a lower magnetic state in r²SCAN, but not in the hybrids. \"HSE06, relaxed\" is no single point, but has each structure converged again in HSE06. At each charge DFT relaxed starting structures about the site. Where a first round of those gave a form of the wanted sort, with an even number of electrons, a learned potential proposed more. The lowest form of that sort was taken, which needn't be the lowest in the cell. Where hops were searched, it then settled, step by step, into any lower minimum that it reaches with its charge kept, either over less than 0.2 eV or, if that minimum is no hop away, by a way no higher than its lowest hop. The film wasn't annealed about it. Only the ion F⁻ was searched, between the film's atoms or in the place of an O that it pushes out. The first starts lay within about 3.5 Å of the chosen O, and were followed wherever they relaxed to. A formation energy has the Fermi level at the same method's conduction edge, counts F from ½F₂ at rest, and has Kumagai and Oba's correction for a charge's images. The edges are from a 2×2×2 mesh through Γ. Electrons that spread over more than a quarter of the atoms are the band's, and give no value. Atoms' charges and spins, lengths and harmonic wavenumbers are r²SCAN's, the last with all but the defect's own atoms held. A free energy adds the ideal gases, those atoms' modes and an O₂'s spin states, less the chosen O's three modes for each O of the film that those atoms include or replace, and no other change in the film's vibrations or edges. To see whether the glass itself had relaxed, each of r²SCAN's forms was undone and relaxed, which can miss a gain. A form one hop away wasn't, and may include one. It's the end of a hop that was recorded, and others may end lower. In, Ga and Zn count as bonded to O, F or N within 2.65, 2.35 and 2.5 Å, and to Cl within 0.35 more. Two anions are bonded within 2.1 Å, or 2.3 with Cl. A metal's count of O leaves out an added O₂. Its bond to O is broken or made if it passes that length by 0.15 Å on both sides. Coordinates are in Å from the middle of the defect's anions, or from the O that has most of a lone hole, as are a form's distances to the chosen site and to other forms. The film's change leaves out any atom that is added or taken out, with its bonds.", "film's_making": "The film is modelled by 7 cubic, periodic and stoichiometric cells of 162 atoms, with no surface and no hydrogen of their own. A learned potential cooled each from a melt, at 10 K/ps from 1,900 to 700 K, at no pressure. 5 more of this film's cells were dropped for beginning to crystallise. r²SCAN relaxed the cells to zero pressure, though a cube keeps a shear stress of about 1 GPa, and aged them: it put a vacancy (neutral, and +2) or a proton at each O, or a hydride beside each metal atom, relaxed, undid that and relaxed again, and kept any form that was over 0.04 eV lower with no O–O or metal–metal bond. A wider search can still find lower ones. A sputtered or ALD film isn't made so, and its structure may differ.", "known_errors": "At 30 sites of ten such defects in three compositions, r²SCAN's search was repeated with up to twice the starts and other random shakes. Of their 55 forms, 51 kept their energy within 0.05 eV. The other four differed by 0.3 to 0.5 eV (20 to 35% of r²SCAN's mean gap), two each way, so a search can miss a lower form. In cells four times as large, relaxed again in r²SCAN at the lower cutoff and with no new search, 55 formation energies moved by 0.13 eV, and 39 levels by 0.12 (root mean squares; both about 9% of that gap). Those of charged added O, of two holes and of two trapped electrons moved by up to 0.5. At the same structures, 16 r²SCAN levels differed in VASP by 0.04 eV, and 47 formation energies by 0.08 (root mean squares; 3 and 6% of that gap).", "lab_check": "No energy or level of this defect in an amorphous film was compared with a measurement, so those and their trends with composition are unchecked. In crystals, the enthalpies of making ZnF₂ and GaF₃ from their metals' oxides and F₂, with O₂ given off, were compared with measured ones, at 298 K and with r²SCAN's harmonic modes. HSE06's were 2.5% off (0.05 eV for each F; a root mean square), within our bar of 0.2 eV, r²SCAN's and DD-PBE0's 3%, and HISS's 6%. HSE06's gap of amorphous InGaZnO₄ is 21% under measured ones, and DD-PBE0's and HISS's are 8 to 9% over.", "cell": {"atoms": "In36 Zn36 O90", "side_Å": 12.81, "film's_density_g/cm³": 6.32}, "site": "cell 7, site 131, an O that was chosen at random, apart from its cell's others", "cell's_gap_eV": {"r²SCAN": 0.79, "HSE06": 1.88, "DD-PBE0": 2.55, "HISS": 2.76, "HSE06, relaxed": 1.96}, "calculated_static_permittivity_in_the_correction": 14.6, "charges": [{"charge": "−1", "starting_structures": "45", "it_is": "a fluoride ion", "its_anions": [{"atom": "F", "its_metals_(and_how_many_O_each_has)": "In at 2.14 Å (5 O), In at 2.29 Å (5 O)", "Bader_charge_e": -0.8}], "from_the_chosen_site_Å": 6.89, "film's_change": {"furthest_move": "O by 0.50 Å", "bonds_made": "1 Zn–O"}, "atoms_within_3.5_Å_xyz": "F 0.00 0.00 0.00; In -0.83 1.84 -0.72; In 0.57 -2.16 -0.51; O 2.57 0.52 0.76; O -0.71 -1.54 -2.14; In 2.32 0.91 -1.23; O 0.01 -2.47 1.50; O 1.96 -1.06 -1.93; O 0.58 2.83 0.61; Zn 1.56 1.66 1.91; O 0.82 2.03 -2.04; O -2.64 0.83 -1.19; O 0.55 0.29 3.14; Zn 1.03 -1.53 2.84; O -2.72 0.27 2.09", "its_own_atoms'_wavenumbers_cm⁻¹": [352, 235, 168], "formation_energy_eV": {"r²SCAN": -3.09, "HSE06": -3.04, "DD-PBE0": -3.34, "HISS": -3.7, "HSE06, relaxed": -3.07}, "of_which_the_images'_correction_in_r²SCAN_eV": 0.09, "to_add_for_a_free_energy_eV": {"against": "1 bar of F₂", "100 °C": 0.31, "250 °C": 0.43}}], "note_on_the_runs": "A run of rough relaxations has up to four, with the time of all and the steps of the longest.", "run_times": ["rough r²SCAN relaxations of a search, in our DFT code, 13 runs (162 to 163 atoms): 96 to 1,156 s each on 4 vCPUs (AMD EPYC, Intel Xeon).", "relaxations with a learned potential, and not DFT (163 atoms): 7 s on one shared H100.", "r²SCAN relaxation and single point, in our DFT code (163 atoms): 175 s on 8 vCPUs (AMD EPYC).", "single points in HSE06, DD-PBE0, HISS, with the search for lower states, in our DFT code (163 atoms): 40 s on one H100.", "HSE06 relaxation and single point, in our DFT code (163 atoms): 22 s on one H100.", "r²SCAN force constants by finite differences, in our DFT code, 2 runs (162 to 163 atoms): 237 to 675 s each on 8 vCPUs (AMD EPYC, Intel Xeon).", "the molecule F₂ in each method, with its modes, in our DFT code (2 atoms): 193 s on 8 vCPUs (Intel Xeon).", "rough r²SCAN relaxations of a search, in our DFT code (162 atoms): 11 s on one H200.", "r²SCAN relaxation and single point, in our DFT code (162 atoms): 11 s on one H200.", "single points in HSE06, DD-PBE0, HISS, with the search for lower states, in our DFT code (162 atoms): 60 s on one H200.", "HSE06 relaxation and single point, in our DFT code (162 atoms): 21 s on one H200.", "single points in r²SCAN, HSE06, DD-PBE0, HISS, with the search for lower states, in our DFT code (162 atoms): 129 s on one H200.", "single points in HSE06, with the search for lower states, in our DFT code (162 atoms): 36 s on one H200."]}